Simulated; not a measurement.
{"formula": "SrFe3(PO4)3", "space_group": "Imma", "property": "orbital make-up of the electronic states", "method": {"name": "r²SCAN+U (U = 2.5 eV on Fe), with Löwdin's projections of the states", "program": "our DFT code", "known_error": "In our tests on eleven compounds of Cr to Ni, VASP's U, which acts on other orbitals than our DFT code's, gave the d states 1 to 9 points more of the valence edge, in one made the lowest empty state another band's, and moved the d states' centre up by up to 0.4 eV and the anion's p down by up to 0.6 in the five where those were compared, while another choice of orbitals often changes a share by 10 to 60% of itself."}, "notes": ["Our DFT code projects the states on free atoms' orbitals, made orthogonal by Löwdin's method, and our own script averages over energy, so counts and shares are approximate.", "A shell's centre is the mean energy of the middle 80% of its filled states, over all its element's atoms, and its marks are the means around their 10% and 90% points. Its count includes its share of the bonds, so a formally empty shell has one too.", "What a shell has below the lowest energy that is counted, as in the 2s bands of N, O and F, is left out, so its count can be short.", "Energies are from the valence-band top, and states are counted down to −12 eV. A shell may have gaps between its marks, so its centre is a mean and needn't be a level. Weight in a distant band can pull a mark far out, and the centre too.", "The U lowers the filled states of the shell that it acts on and raises the empty ones, so these figures depend on its size.", "The shares of the highest filled and the lowest empty state are means over any states that are degenerate with them. Those within 0.3 eV can differ, since a flatter band nearby can outweigh that state.", "The rest of the states lies in shells that aren't named, such as most elements' outer s, or in no orbital, as between the atoms. Most metals' empty p shells aren't projected on, so their neighbours' counts and shares take in part of that weight.", "The empty d shell of Sr is projected on for the shares, and not for the counts.", "The d shell of Sr is wide enough to take in part of the neighbours' states, so its weight in the filled states can be too high.", "The remaining notes are on the crystal's structure and ground state.", "In our tests on oxides, the gap in r²SCAN with a U missed measured ones by 0.5 eV on average, and was about as often too wide as too narrow.", "r²SCAN+U can choose the wrong magnetic order, or give one to a crystal that really has none."], "caution": "The crystal's structure or ground state is in some doubt; see the notes after the results.", "structure": {"cell": {"a": 10.484, "b": 13.47, "c": 6.542}, "sites": [["Sr", "4e", 0, 0.25, 0.4002], ["Fe", "4a", 0, 0, 0], ["Fe", "8g", 0.25, 0.6321, 0.25], ["P", "4e", 0, 0.25, 0.9052], ["P", "8g", 0.25, 0.0733, 0.25], ["O", "8h", 0, 0.1574, 0.0417], ["O", "8i", 0.1164, 0.25, 0.76], ["O", "16j", 0.1386, 0.0012, 0.796], ["O", "16j", 0.2103, 0.1363, 0.4329]], "relaxed_in": "r²SCAN+U (U = 2.5 eV on Fe)", "starting_structure": "a measured one from the Crystallography Open Database"}, "values": {"filled_shells": {"Fe 3d": {"electrons_per_atom": 6.0, "centre_eV": -4.49, "lower_mark_eV": -8.4, "upper_mark_eV": -0.7}, "P 3p": {"electrons_per_atom": 1.0, "centre_eV": -6.84, "lower_mark_eV": -8.2, "upper_mark_eV": -4.1}, "O 2p": {"electrons_per_atom": 5.1, "centre_eV": -4.67, "lower_mark_eV": -8.2, "upper_mark_eV": -2.2}}, "shares_within_0.3_eV_of_the_valence_band_top_percent": {"Fe 3d": 93, "O 2p": 5, "the rest": 2}, "shares_within_0.3_eV_of_the_conduction_band_bottom_percent": {"Fe 3d": 91, "O 2p": 7, "the rest": 1}, "shares_of_the_highest_filled_state_percent": {"Fe 3d": 92, "O 2p": 6, "the rest": 2}, "shares_of_the_lowest_empty_state_percent": {"Fe 3d": 92, "O 2p": 6, "the rest": 1}}, "ground_state": {"method": "r²SCAN+U", "program": "our DFT code", "energy_above_hull_meV_per_atom": 0, "magnetic_order": "antiferromagnetic"}, "notes_on_the_results": {"notes": ["The remaining notes are on the crystal's structure and ground state.", "The electrons with a U may settle in several states, and this is the lowest that a search found in this cell."]}, "run_times": {"this_property": ["Our DFT code, r²SCAN+U single point with density of states, 2 runs (76 atoms, 45 k-points, 270-point k-mesh for the density of states, spin-polarised): 6.3 to 6.8 min each on 16 vCPUs (AMD EPYC).", "Of these, the runs added for the analysis of the shells (methods run: r²SCAN+U) used 1.7 vCPU-hours.", "Of these, the runs added for the analysis of the band edges (methods run: r²SCAN+U) used 1.8 vCPU-hours.", "A calculation may also rest on runs that weren't added for it."]}}